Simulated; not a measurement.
{"formula": "Cs3TlCe2S6", "space_group": "C2/m", "property": "electric field gradients and quadrupole couplings", "method": {"name": "r²SCAN+rVV10", "program": "dft", "known_error": "In our tests on 74 crystals, 83 quadrupole couplings of various elements lay typically 10% from the measured ones, and within 25% four times in five, though small ones can be far off."}, "notes": ["The gradients are for atoms at rest. Vzz is the tensor's principal value of largest size. A coupling is the size of eQVzz/h, for the isotope's tabulated quadrupole moment Q (Stone, IAEA, INDC(NDS)-0833, 2021). A site's number counts its element's sites in the structure's order.", "Spin–orbit coupling is left out, which can move the gradients at and beside Tl and Ce. In our tests it moved some heavy elements' by next to nothing, and Bi's in Bi₂Se₃ by over half.", "We haven't compared a gradient at Tl with measurement, so the known error doesn't cover it.", "The remaining notes are on the crystal's structure and ground state.", "r²SCAN leaves the 4f electron of trivalent Ce at the Fermi level, which can make an insulator a metal. A partly filled 4f shell has several states in r²SCAN, and a calculation can end in one that is up to 0.1 eV per atom above the lowest.", "Without spin–orbit coupling, a narrow gap in r²SCAN+rVV10 of a compound of Sb, Te, Hg or Tl can be too wide as well as too narrow.", "With spin–orbit coupling a gap in r²SCAN+rVV10 is usually too narrow, so it needn't be nearer the real one than the gap without."], "caution": "Some of these results are doubtful; see the notes after them.", "values": {"sites": {"Cs1": {"Vzz_1e21_V_per_m2": -17.8, "asymmetry": 0.62, "isotope": "133Cs", "quadrupole_coupling_size_MHz": 1.48, "highest_NQR_line_MHz": 0.304}, "Cs2": {"Vzz_1e21_V_per_m2": -9.87, "asymmetry": 0.94, "isotope": "133Cs", "quadrupole_coupling_size_MHz": 0.819, "highest_NQR_line_MHz": 0.159}, "Tl": {"Vzz_1e21_V_per_m2": 14.2, "asymmetry": 0.38}, "Ce": {"Vzz_1e21_V_per_m2": null}, "S1": {"Vzz_1e21_V_per_m2": 0.73, "asymmetry": 0.24, "Vzz_axis": "at 72° to its shortest bond (to Ce)", "isotope": "33S", "quadrupole_coupling_size_MHz": 1.23, "highest_NQR_line_MHz": 0.622}, "S2": {"Vzz_1e21_V_per_m2": -0.55, "asymmetry": 0.66, "Vzz_axis": "towards a neighbouring Ce", "isotope": "33S", "quadrupole_coupling_size_MHz": 0.924, "highest_NQR_line_MHz": 0.494}, "S3": {"Vzz_1e21_V_per_m2": -2.28, "asymmetry": 0.83, "Vzz_axis": "along a", "isotope": "33S", "quadrupole_coupling_size_MHz": 3.83, "highest_NQR_line_MHz": 2.12}}}, "structure": {"cell": {"a": 19.914, "b": 4.211, "c": 9.39, "beta": 107.3}, "sites": [["Cs", "2a", 0, 0, 0], ["Cs", "4i", 0.3505, 0, 0.6659], ["Tl", "2c", 0, 0, 0.5], ["Ce", "4i", 0.3294, 0, 0.167], ["S", "4i", 0.1743, 0, 0.6462], ["S", "4i", 0.1817, 0, 0.0418], ["S", "4i", 0.4643, 0, 0.2456]], "relaxed_in": "r²SCAN+rVV10", "starting_structure": "a calculated one from the Alexandria database"}, "ground_state": {"method": "r²SCAN+rVV10", "program": "dft", "energy_above_hull_meV_per_atom": 34, "magnetic_order": "none"}, "notes_on_the_results": {"notes": ["In 10²¹ V/m², Vzz comes out as +9.99 (asymmetry 0.55) at Ce. That isn't given as a value, since the f shell may be partly filled, and this calculation can't be relied on for which of its orbitals are filled.", "By Löwdin's projections, S1's p orbital along the axis of Vzz holds 1.55 electrons, and the two across it 1.54 each on average; S2's p orbital along the axis of Vzz holds 1.54 electrons, and the two across it 1.55 each on average; S3's p orbital along the axis of Vzz holds 1.51 electrons, and the two across it 1.52 each on average. These counts move charge from anions to cations, so they compare only between sites with like neighbours, and to about 0.03 electron. In our tests an imbalance of under 0.2 electron followed the gradient poorly.", "Where the asymmetry is near 1, Vzz's sign and axis say little.", "The remaining notes are on the crystal's structure and ground state.", "Its Ce comes out tetravalent, with no moment, which is doubtful in a compound without N, O, F or Cl: in our tests Ce was trivalent in all 30 such compounds that had a gap and a measured structure, though most of their formulas ask for that. So the real crystal, if it exists, may have moments on Ce, and then a narrower gap or none, whatever the method's usual error."]}, "run_times": {"this_property": ["r²SCAN+rVV10 single point with electric field gradients (12 atoms, 108 k-points): 18 s on 16 vCPUs (AMD EPYC).", "r²SCAN+rVV10 single point (12 atoms, 108 k-points): 12 s on 16 vCPUs (AMD EPYC).", "Together these used 8.0 vCPU-minutes."]}}